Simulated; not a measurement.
{"fragment": "(CH3)2NNH2", "formula": "C2H8N2", "covered_by": "(Cp)*, 3 in the cell, or 1.9 a nm²", "abbreviations": {"Cp": "cyclopentadienyl, C5H5"}, "face": "Rh(111)", "about": "Part of a network of reactions for the thermal atomic layer deposition of Rh on itself. The slab was cut from the crystal at rev-vdW-DF2's lattice (a = 3.811 Å), and is 6.6 Å thick, with its lowest 50% of atoms held. In rev-vdW-DF2's tests of this slab with Cl, CO and an adatom, a finer k-mesh than the energies' moved an energy of adsorption by up to 0.01 eV (0.6%), a wider cell (where the site was the same) by 0.04 eV (2.1%), and more held layers by 0.06 eV (3.0%), where the percentages are of those energies' mean size. The clean slab has no moment in rev-vdW-DF2, but r²SCAN+rVV10 has a magnetic state that is 3 meV an atom lower, which isn't used.", "method": "Plane-wave PAW DFT in our DFT code. rev-vdW-DF2 made the structures and vibrations, from starts that learned potentials proposed, and r²SCAN+rVV10, optB88-vdW and RPBE are single points on those structures. optB88-vdW is close kin to rev-vdW-DF2, so their agreement shows little. RPBE has no dispersion, so it binds large fragments too weakly, to the slab and to each other. A star marks what is adsorbed. Energies are electronic, with no zero-point energy unless they say so. PET-MAD ran with D3 dispersion. The slab is Rh100, with its lowest 50 atoms held, in a cell of 1.57 nm² by 25 Å, with a dipole correction. Its k-mesh is 2×2 shifted for structures and 3×3 for energies, which are extrapolated from a Gaussian smearing of 0.2 eV. Each energy had a search for lower electronic states. rev-vdW-DF2's also tested for a magnet, and the other methods have spin only where it found one. In a bond or a structure the slab's atoms are marked (s) and the layer's (l), and z is from the slab's highest atom under the layer alone. Atoms count as bonded within 1.22 times the sum of their covalent radii plus 0.1 Å, and hollows of different stacking aren't told apart. Wavenumbers are with the slab held still, so by the reduced mass the stretch of a bond to one of its atoms is too low, by up to about half where that atom is much the lighter. The layer is held still too, so the stretch of a heavy atom's bond to one of its light atoms can be several times too low. The layer's copies are spectators, and whatever the equation names is added to them. Every structure has that same count, which stay whole on the slab but are arranged anew, and its energy is taken against the layer alone, as its own search arranged it, which needn't be the lowest way. What is added can squeeze the spectators into the rest of a small cell, which can cost more than on a wide face at this coverage. Only a metal atom that is added, bare or in a complex, may bond to spectators, and not if one of its ligands is their like. Any other bond to one counts as another species, and so as another step. Whether such a layer would form, or last at a process's temperature, isn't tested here.", "the_layer_alone_in_rev-vdW-DF2": {"copies_by_their_bonds": {"C to 1 Rh (×5)": 3}}, "known_errors": ["Against 9 binding energies of H, O and small molecules on Ru, Rh and Ir, derived from measurements, the mean absolute error was 0.33 eV (29% of the mean size) in rev-vdW-DF2, 0.49 (43%) in r²SCAN+rVV10, 0.33 (29%) in optB88-vdW and 0.29 (25%) in RPBE. In rev-vdW-DF2, all of them were too strong. RPBE's error is mostly that of NH₃ and two alkanes, which it binds too weakly or not at all. In rev-vdW-DF2, 7 differences between them of over 0.2 eV (0.61 on average) were 25% off, and 100% had the right sign. So rev-vdW-DF2 missed our pass mark (0.2 eV and 25%, with differences under 50% off and 85% right in sign). Trends between faces are barely tested. No measured case had a halogen, a precursor or a large ligand, or was on Mo or a compound.", "That check is of clean faces. Among spectators only two values were checked, water's binding among O on Ru and CO's barrier to burning among O on Rh (with 0.44 of a layer, against the measured 0.5), and the mean absolute error was 0.18 eV (20% of the mean size) in rev-vdW-DF2, 0.33 (37%) in r²SCAN+rVV10, 0.18 (21%) in optB88-vdW and 0.27 (30%) in RPBE. These are too few for a pass.", "A lower arrangement may exist. A fragment that is no step's reactant has seldom had such a start.", "Of 161 random states and tops on covered faces, a search twice as long from another seed found one lower by over 0.1 eV for 29 (18%), by 1.12 eV at most, and only a higher one for 25. It found one for 1 of the 2 that had none.", "In 14 random cases with no spin in the narrower cells, VASP's r²SCAN+rVV10 gave the saddles' heights over their two ends within 0.008 eV of this program's on average (1.0% of their mean size), and 0.04 eV at worst."], "search": "The learned potential PET-MAD relaxed 73 starts, and then 32 changes to the lowest. Another learned potential relaxed the lowest again. DFT relaxed 4 of the proposed structures.", "reaction": "(CH3)2NNH2(g) → (CH3)2NNH2*", "its_energy_eV": {"covered": {"rev-vdW-DF2": -1.25, "r²SCAN+rVV10": -1.49, "optB88-vdW": -1.35, "RPBE": 0.15, "range": "1.64 eV, 155% of their mean size (0.24 eV without RPBE)", "signs": "differ, but only by RPBE's"}, "clean": {"rev-vdW-DF2": -1.7, "r²SCAN+rVV10": -1.99, "optB88-vdW": -1.72, "RPBE": -0.36}}, "rise_from_the_clean_face_eV": {"rev-vdW-DF2": 0.45, "r²SCAN+rVV10": 0.5, "optB88-vdW": 0.37, "RPBE": 0.51, "range": "0.14 eV, 31% of their mean size (0.13 eV without RPBE)", "signs": "agree"}, "in_rev-vdW-DF2": {"bonded": "N to 1 Rh", "bonded_on_the_clean_face": "N to 1 Rh (×2)", "bonds_to_the_slab_Å": {"N5–Rh(s)": [2.22]}, "own_bonds_Å": {"C1–N5": 1.48, "N5–C6": 1.48, "N5–N10": 1.46}, "bader_charge_e": 0.12, "bader_charges_e": {"C1": 0.28, "N5": -0.62, "C6": 0.28, "N10": -0.65}, "work_function_eV": {"the_layer_alone": 4.02, "with_it": 3.83}, "wavenumbers_cm-1": "38 74 77 176 226 233 282 333 348 423 446 506 791 903 978 1064 1087 1096 1158 1209 1349 1362 1386 1403 1412 1415 1430 1575 2892 2895 2969 2971 2992 2998 3139 3204", "to_the_nearest_spectators_Å": ["H7–H(l) 2.67", "H12–H(l) 2.71", "H3–H(l) 2.72"], "structure_Å": "C1 0.00 0.00 2.79; H2 -0.10 0.02 3.89; H3 0.97 -0.42 2.48; H4 -0.08 1.02 2.39; N5 -1.08 -0.83 2.21; C6 -0.98 -2.19 2.79; H7 -1.80 -2.81 2.40; H8 -1.04 -2.13 3.89; H9 -0.03 -2.64 2.47; N10 -2.33 -0.28 2.72; H11 -3.07 -0.84 2.26; H12 -2.41 0.64 2.24; Rh(s) -1.01 -0.86 -0.01; H(l) -2.28 -5.44 2.38; H(l) -4.35 2.54 2.39; H(l) 3.58 0.34 2.38"}, "notes": ["Some of the clean face's values are from a cell of another width."], "run_times": ["a search for a fragment's layers with the learned potential PET-MAD (160 atoms): 1,438 s on 16 vCPUs (AMD EPYC).", "anneals by molecular dynamics, and relaxations with a learned potential, and not DFT (130 atoms): 100 s on one shared H100.", "relaxations with a learned potential, and not DFT, 2 runs (130 to 142 atoms): 1 to 2 s each on one shared H100.", "rev-vdW-DF2 relaxation of a slab in our DFT code, 8 runs (130 to 142 atoms): 118 to 866 s each on 16 vCPUs (AMD EPYC, Intel Xeon).", "rev-vdW-DF2 single point on a slab in our DFT code, with a search for lower electronic states, 3 runs (130 to 142 atoms): 117 to 1,314 s each on 16 vCPUs (AMD EPYC).", "a search for a fragment's poses with the learned potential PET-MAD (112 atoms): 608 s on 16 vCPUs (AMD EPYC).", "a search for a fragment's poses among spectators with the learned potential PET-MAD (142 atoms): 552 s on 16 vCPUs (Intel Xeon).", "r²SCAN+rVV10 single point on a slab in our DFT code, with a search for lower electronic states, 2 runs (130 to 142 atoms): 287 to 470 s each on 16 vCPUs (AMD EPYC).", "optB88-vdW single point on a slab in our DFT code, with a search for lower electronic states, 2 runs (130 to 142 atoms): 89 to 346 s each on 16 vCPUs (AMD EPYC, Intel Xeon).", "RPBE single point on a slab in our DFT code, with a search for lower electronic states, 2 runs (130 to 142 atoms): 79 to 124 s each on 16 vCPUs (AMD EPYC).", "a run of our DFT code that needed more memory (142 atoms): 1,469 s on 16 vCPUs (Intel Xeon).", "rev-vdW-DF2 single point on a slab in our DFT code, with a search for lower electronic states (142 atoms): 374 s on 32 vCPUs (AMD EPYC).", "rev-vdW-DF2 force constants of an adsorbate by finite differences in our DFT code, 2 runs (142 atoms): 1,174 to 2,571 s each on 16 vCPUs (AMD EPYC, Intel Xeon)."]}